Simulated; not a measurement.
{"formula": "Na2CuP2O7", "space_group": "P2_1/c", "property": "Bader charges", "method": {"name": "r²SCAN+U (U = 3 eV on Cu), with Bader's analysis of the density", "program": "our DFT code", "known_error": "In our tests on over 100 crystals, our DFT code's and VASP's mean charges of an element differed by 0.01 e in the median, and by about 0.3 e at most, in perchlorates, where our DFT code's match a calculation with all the electrons."}, "notes": ["Sites are numbered by element in the order of the structure's list, and are given only where an element's atoms differ by 0.05 e or more.", "A Bader charge is not an oxidation state: in a salt it's usually smaller, and in an alloy it also counts how the atoms share the space.", "Our own script averages the atoms' charges, and gives any maximum of the density on a bond between two like atoms of a non-metal or metalloid to those atoms.", "The remaining notes are on the crystal's structure and ground state.", "In our tests on ten oxides and oxychlorides of divalent Cu, the gap in r²SCAN with a U missed measured ones by 0.4 eV on average, and was from 1.0 too narrow to 0.4 too wide.", "r²SCAN+U can choose the wrong magnetic order, or give one to a crystal that really has none."], "caution": "The crystal's structure or ground state is in some doubt; see the notes after the results.", "values": {"mean_charges_e": {"Na": 0.9, "Cu": 1.29, "P": 3.86, "O": -1.54}, "charges_of_unlike_sites_e": {"O1": -1.57, "O2": -1.52, "O3": -1.61, "O4": -1.51, "O5": -1.5, "O6": -1.52, "O7": -1.57}, "mean_basin_volumes_Å3": {"Na": 8.6, "Cu": 11.2, "P": 2.9, "O": 16.6}}, "structure": {"cell": {"a": 5.092, "b": 13.436, "c": 9.953, "beta": 117.87}, "sites": [["Na", "4e", 0.0801, 0.2087, 0.3472], ["Na", "4e", 0.4133, 0.1118, 0.1316], ["Cu", "4e", 0.446, 0.1584, 0.7429], ["P", "4e", 0.0213, 0.5365, 0.7268], ["P", "4e", 0.2286, 0.6802, 0.9564], ["O", "4e", 0.0853, 0.5679, 0.2876], ["O", "4e", 0.0782, 0.2241, 0.5851], ["O", "4e", 0.1742, 0.5646, 0.9079], ["O", "4e", 0.2277, 0.1148, 0.8513], ["O", "4e", 0.2626, 0.5512, 0.6775], ["O", "4e", 0.3555, 0.7261, 0.858], ["O", "4e", 0.4363, 0.6865, 0.1239]], "relaxed_in": "r²SCAN+U (U = 3 eV on Cu)", "starting_structure": "a measured one from the Crystallography Open Database"}, "ground_state": {"method": "r²SCAN+U", "program": "our DFT code", "energy_above_hull_meV_per_atom": 0, "magnetic_order": "ferromagnetic", "kind_of_order_is_decided_in_this_method": false}, "notes_on_the_results": {"notes": ["The remaining notes are on the crystal's structure and ground state.", "The magnetic order is undecided, since the lowest states are too close to rank with confidence.", "The gap depends on the order: in r²SCAN+U and on the same k-points, another state, with opposed spins and no net moment, has a gap that is 0.13 eV wider."]}, "run_times": {"this_property": ["Our DFT code, r²SCAN+U single point with Bader charges (48 atoms, 72 k-points, spin-polarised): 2.5 min on 16 vCPUs (AMD EPYC)."]}}